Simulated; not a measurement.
{"formula": "V2N", "space_group": "Pbcn", "property": "orbital make-up of the electronic states", "method": {"name": "r²SCAN, with Löwdin's projections of the states", "program": "our DFT code", "known_error": "In our tests on 61 crystals, our DFT code and VASP agreed within 0.05 eV on a centre and 1 point on a share nine times in ten, but another choice of orbitals often changes a share by 10 to 60% of itself, and typically moves a centre by 0.1 eV, or by 0.3 for an early metal's d and 0.7 for a metal's p."}, "notes": ["Our DFT code projects the states on free atoms' orbitals, made orthogonal by Löwdin's method, and our own script averages over energy, so counts and shares are approximate.", "A shell's centre is the mean energy of the middle 80% of its filled states, over all its element's atoms, and its marks are the means around their 10% and 90% points. Its count includes its share of the bonds, so a formally empty shell has one too.", "What a shell has below the lowest energy that is counted, as in the 2s bands of N, O and F, is left out, so its count can be short.", "Energies are from the Fermi level, and states are counted down to −12 eV. A shell may have gaps between its marks, so its centre is a mean and needn't be a level. Weight in a distant band can pull a mark far out, and the centre too.", "Densities of states are of both spins, and are converged to about 5%, except beside narrow peaks and in dips. Those at the Fermi level are averaged over about 0.1 eV, so beside a steep edge they take in its tail.", "The rest of the states lies in shells that aren't named, such as most elements' outer s, or in no orbital, as between the atoms. Most metals' empty p shells aren't projected on, so their neighbours' counts and shares take in part of that weight."], "values": {"filled_shells": {"V 3d": {"electrons_per_atom": 3.8, "centre_eV": -2.47, "lower_mark_eV": -6.6, "upper_mark_eV": -0.6}, "N 2p": {"electrons_per_atom": 4.1, "centre_eV": -6.43, "lower_mark_eV": -7.6, "upper_mark_eV": -4.9}}, "states_at_the_fermi_level_per_eV_per_atom": 0.61, "mean_states_per_eV_per_atom_in_ranges_from_the_fermi_level": {"−1.5 to 0 eV": 0.64, "−0.3 to 0 eV": 0.54, "0 to 0.3 eV": 0.63, "0 to 1.5 eV": 0.97}, "shares_at_the_fermi_level_percent": {"V 3d": 94, "N 2p": 3, "the rest": 3}, "states_at_the_fermi_level_per_eV_per_atom_of_its_element": {"V 3d": 0.86, "N 2p": 0.048}}, "structure": {"cell": {"a": 4.489, "b": 5.681, "c": 4.855}, "sites": [["V", "8d", 0.2441, 0.1212, 0.0811], ["N", "4c", 0, 0.3753, 0.25]], "relaxed_in": "r²SCAN", "starting_structure": "a calculated one from the Alexandria database"}, "ground_state": {"method": "r²SCAN", "program": "our DFT code", "energy_above_hull_meV_per_atom": 0, "magnetic_order": "none"}, "notes_on_the_results": {"notes": ["Within 1.5 eV of the Fermi level the density of states, per eV and atom and averaged over about 0.1 eV, is highest (1.28) at the upper end of that range. Within 1.5 eV of the Fermi level it is lowest (0.33) at −0.60 eV."]}, "run_times": {"this_property": ["Our DFT code, r²SCAN single point with density of states (12 atoms, 384 k-points, 2,520-point k-mesh for the density of states): 20 s on 16 vCPUs (AMD EPYC)."]}}